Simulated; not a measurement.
{"material": "amorphous Sn₃₈In₃₅Ga₂₇ oxide", "nominal_atomic_percent": {"Ga": 10.04, "In": 13.01, "O": 62.83, "Sn": 14.13}, "how_its_cells_were_made": "The learned potential PET-MAD-S 1.6 cooled 6 melts of about 100 atoms (starting temperature 3600 to 4100 K) at 79 to 91 K/ps, with its pressure corrected to DFT's, to 45% of their starting temperature, and then to 300 K in a few ps. VASP, in r²SCAN+rVV10 without spin, then relaxed each glass's atoms and volume at 0 K. Springs kept the hot anions from pairing. So fast a quench leaves more disorder than a real glass has, and the composition may really crystallise or unmix.", "cell": "Number 6 of 6. One cell's values scatter about the glass's.", "atoms_in_the_cell": {"Ga": 10, "In": 14, "O": 64, "Sn": 14}, "structure": {"method": "A learned potential's quench, last relaxed in r²SCAN+rVV10 by our DFT code.", "cubic_cell_side_angstrom": 10.899, "positions_angstrom": {"Ga": [[5.9, 4.73, 4.12], [9.19, 6.54, 7.85], [5.08, 10.73, 9.04], [4.19, 5.0, 9.5], [0.4, 0.94, 9.52], [7.02, 10.48, 7.11], [2.3, 9.66, 8.62], [4.21, 7.8, 10.77], [9.62, 1.26, 4.28], [6.31, 7.68, 5.17]], "In": [[1.83, 9.57, 4.75], [8.72, 5.16, 4.73], [5.04, 1.55, 6.07], [7.06, 7.76, 9.67], [0.16, 7.01, 2.21], [3.25, 4.15, 6.07], [6.19, 1.37, 2.55], [8.84, 9.67, 2.33], [3.42, 1.76, 0.18], [7.21, 6.76, 1.94], [5.01, 9.34, 2.32], [3.43, 6.99, 3.93], [6.52, 4.79, 7.27], [0.89, 3.99, 3.15]], "O": [[8.08, 2.07, 3.43], [1.94, 5.6, 2.26], [3.2, 3.75, 10.48], [7.29, 9.05, 5.86], [7.83, 1.72, 9.09], [1.58, 0.39, 8.16], [0.37, 4.03, 10.52], [9.54, 10.33, 4.21], [5.14, 10.64, 7.18], [8.34, 3.89, 6.53], [10.74, 5.26, 4.52], [10.62, 2.18, 8.36], [3.75, 9.8, 9.82], [5.9, 7.57, 3.34], [7.12, 1.34, 6.37], [8.43, 9.11, 0.3], [2.11, 0.6, 5.35], [10.63, 6.72, 0.17], [2.11, 3.07, 4.62], [4.88, 1.57, 9.57], [6.81, 10.29, 2.82], [7.83, 6.2, 0.09], [10.02, 10.57, 9.69], [8.21, 3.39, 0.31], [9.97, 4.49, 1.95], [4.67, 1.34, 4.01], [0.34, 8.87, 6.06], [2.55, 2.81, 2.03], [9.28, 0.69, 1.17], [10.74, 2.14, 3.08], [4.86, 7.42, 9.06], [7.39, 4.83, 3.04], [3.67, 9.05, 3.94], [1.35, 9.01, 10.06], [5.25, 3.03, 1.29], [9.02, 7.55, 2.83], [6.84, 9.97, 9.07], [5.36, 3.67, 5.53], [2.46, 6.13, 5.77], [1.54, 10.76, 2.93], [1.24, 7.63, 3.93], [7.31, 6.59, 7.93], [5.89, 8.24, 0.61], [8.92, 10.66, 7.19], [9.31, 7.09, 5.91], [1.53, 0.83, 0.06], [4.67, 7.34, 5.78], [6.83, 5.89, 5.34], [0.08, 9.08, 1.44], [3.17, 8.37, 1.3], [2.63, 8.69, 7.15], [3.79, 0.22, 1.61], [2.54, 5.98, 8.98], [3.38, 2.29, 7.03], [4.31, 5.16, 3.32], [10.3, 1.84, 5.86], [5.98, 4.25, 9.3], [4.43, 5.15, 7.55], [6.69, 0.96, 0.51], [1.33, 3.88, 7.14], [9.16, 8.11, 8.82], [0.25, 6.46, 7.63], [4.41, 5.92, 0.31], [9.53, 4.99, 8.84]], "Sn": [[0.82, 4.86, 8.78], [9.48, 5.02, 10.85], [1.36, 1.87, 6.74], [0.53, 6.79, 5.7], [10.3, 8.61, 10.37], [9.31, 9.2, 5.9], [3.57, 4.53, 1.48], [8.85, 2.04, 7.31], [3.63, 7.04, 7.46], [9.22, 2.58, 1.82], [6.42, 2.7, 10.41], [8.19, 0.09, 10.37], [1.94, 9.97, 1.08], [2.72, 1.4, 3.5]]}}, "density": {"method": "The volume that VASP's r²SCAN+rVV10 gave after the learned potential's quench.", "known_error": "It was 4% from the measured density (root mean square) in 45 oxide glasses and dense films.", "g_per_cm3": 6.4}, "thermal_conductivity": {"method": "Calculated by the harmonic theory of Allen and Feldman, in r²SCAN+rVV10 without spin, by our plane-wave PAW DFT code. That relaxed the cell's atoms again at its volume, to 0.003 eV/Å, and found its force constants by perturbation theory, at 500 eV and Γ. They were interpolated to 4×4×4 wavevectors, with the long-ranged forces of the Born charges. A mode's diffusivity sums its couplings to the others by the heat flux, and we gave that sum's delta function a Gaussian's standard deviation of 1.1 meV, which is four spacings of the lower half of the modes. The modes have Bose–Einstein statistics, and the structure is frozen at every temperature. Anharmonicity, the long free paths of sound waves, any electrons' heat and a film's interfaces are left out.", "known_error": "It usually reads low, and it failed its check on films. For about 55 bulk oxide glasses at room temperature, it gave a median 0.8 of the measured value, and 0.65 to 1.1 for eight in ten. About a quarter of those were measured as diffusivities, which we multiplied by our own heat capacities. For 19 oxide and nitride films the median was 0.8 too, but that range was 0.5 to 1.6, and it predicted the changes between one laboratory's films no better than assuming none. In–Zn and In–Ga–Zn oxides read 0.45 to 0.75, and no oxide of Hf or Zr could be checked. Other temperatures are nearly unchecked, and the cold values can be much lower still, as Si₃N₄'s was at 100 K.", "at_300_k_w_per_m_k": 0.759, "along_x_y_and_z_at_300_k_w_per_m_k": [0.811, 0.74, 0.727], "by_temperature_w_per_m_k": {"100 K": 0.41, "150 K": 0.548, "200 K": 0.645, "250 K": 0.712, "300 K": 0.759, "400 K": 0.817, "500 K": 0.848, "600 K": 0.867}}, "dielectric_response": {"method": "Perturbation theory in r²SCAN+rVV10 by our DFT code, on a shifted 2×2×2 mesh, with the ions' part from the harmonic modes at Γ. One soft mode can dominate that part in a cell.", "known_error": "These weren't themselves checked against measurements. In 356 oxide cells both constants were a median 2% above those of a method in VASP, whose static constant erred by about 25% against measured oxides. That one was 1.6 to 1.8 times too high for five of nine films with much La or Zr, and only 0.4 to 0.6 of the four highest measured constants, those of Nb₂O₅, SrTa₂O₆, LaLuO₃ and a bismuth borate.", "electronic_dielectric_constant": 4.21, "static_dielectric_constant": 14.8, "mean_born_charges_e": {"Ga": 2.92, "In": 3.33, "O": -2.07, "Sn": 4.05}}, "run_times": ["r²SCAN+rVV10 relaxation, perturbation theory with a field and Allen–Feldman sums in our DFT code (102 atoms): 661 s on 16 vCPUs (AMD EPYC)."]}